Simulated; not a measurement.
{"material": "amorphous SiO₂/largely crystalline HfO₂ with an oxide layer of 75% Ga and 25% Te", "family": "dipole layers between amorphous silica and largely crystalline hafnia", "design": {"dopant": "Te", "codopant": "Ga", "share": 75}, "added_cations_1e14_per_cm2": {"Ga": 5.44, "Te": 1.81}, "method": "Learned potentials made this structure. NEP89 quenched the two films, and PET-MAD relaxed them, and then, with every mass set to 25 u, melted the middle of the stack at 5000 K, held it at 3200 K for 4.5 ps, cooled it to 1400 K in 9 ps and then to 100 K, and relaxed it. r²SCAN at 500 eV (PAW, Γ point, dipole correction) then relaxed it for up to 12 steps, towards 0.12 eV/Å. Atoms tagged 0 stayed where the potentials put them, and those tagged 2 moved as one body. The undoped stacks' and crystalline oxides' values were calculated beforehand in the DFT code, with the same PAW files. A threshold shift is the vacuum step of a blank, which is the same stack with a layer of HfO₂, less this stack's.", "check_against_measurements": "This method missed its check: for six elements, differences between mean shifts were 0.32 V off, where 0.25 was allowed and predicting no change gives 0.44. That supports a large change's direction, and not its size. The other quantities are unchecked. No measured shift was compared for Ga. No measured shift was compared for Te.", "limits": "There is no silicon channel, gate metal or fixed charge, and the layer was put at the interface by hand. The potentials have no explicit long-range electrostatics. PET-MAD's energies favour large dipoles more than r²SCAN's do, so it probably exaggerates differences between layers. The slab's free faces can set its gap. The melt's height is fixed by an assumed volume for each oxide, which the added thickness mostly repeats.", "note": "This is one small glass. Its step scatters from glass to glass by 0.6 to 1.2 V, depending on the layer, so only the mean of many is a prediction. A state's shares are as the DFT code divides it among the atoms, and another division would give other shares.", "zero_of_the_shifts": "The blank only adds HfO₂ to HfO₂, which should shift nothing, yet its vacuum step lies 0.26 ± 0.05 V from that of the stack with no layer, for an unknown cause. So the zero of these shifts is unsure by about that much, and those from the blank were mostly more negative than the measured ones. This layer's mean shift is negative from the blank and positive from the stack with no layer, so the calculation doesn't show which way it moves a threshold.", "threshold_shift_of_all_cells_V": {"mean": -0.071, "standard_error": 0.067, "cells": 128, "mean_from_the_stack_with_no_layer": 0.193}, "r2SCAN": {"vacuum_step_hafnia_less_silica_eV": -2.121, "slab_gap_eV": 3.118, "highest_filled_state_shares": {"Si": 0.02, "O": 0.76, "Hf": 0.01, "Ga": 0.01, "Te": 0.2}, "lowest_empty_state_shares": {"Si": 0.0, "O": 0.42, "Hf": 0.57, "Ga": 0.0, "Te": 0.01}, "threshold_shift_V": 0.961, "largest_force_left_eV_per_angstrom": 0.089, "dopants": {"Ga": {"effective_coordination_number": 4.02, "oxygen_bond_angstrom": 1.866, "share_of_its_oxygens_on_Si": 0.4, "share_of_its_oxygens_on_Hf": 0.45}, "Te": {"effective_coordination_number": 3.26, "oxygen_bond_angstrom": 1.921, "share_of_its_oxygens_on_Si": 0.57, "share_of_its_oxygens_on_Hf": 0.14}}, "Si_O_Si_bridges": 40, "oxygens_on_one_Si": 16, "O_O_bonds": 0}, "structure_from_the_learned_potentials": {"cell_angstrom": [10.5, 10.5, 29.0], "elements": "Si Si O O Si O Si O Si Si O O O O O O Si O O Si O O Si O O O O O Si O O O O Si O O Si Si O O Si O Si Si O O Si Si O O O O O O Si O O O O O O O Si O O Si O Si Si O O Si O O O O O O Hf O Hf O O O Hf O O O O O O O Hf O O Hf O O O Hf O Hf Hf Hf Hf O Hf O Hf Hf O Hf O O O O O Hf O O Hf Hf O O Hf Hf O O O O O O O O O Hf Hf O O O Hf O Hf Hf O Ga Te Ga Ga O O Ga O O O O O Ga O Te Ga O O O O", "tags": "010100001110000111011110010011111110011000011100010101100011100111101110222111122111211111221222111121221221211221212112212121111211122211211112111111111111111111111", "positions_angstrom": [[4.026, 0.804, 6.039], [7.769, 5.263, 15.012], [7.85, 9.579, 5.193], [7.744, 6.011, 9.997], [6.425, 9.243, 5.951], [7.815, 1.216, 8.407], [9.622, 6.257, 5.868], [5.628, 2.714, 8.686], [4.552, 7.861, 10.867], [2.528, 2.461, 10.861], [0.868, 5.627, 12.408], [0.784, 2.546, 5.348], [5.471, 4.987, 5.399], [0.204, 5.222, 5.168], [9.85, 6.064, 7.487], [5.728, 7.713, 9.692], [7.048, 2.192, 9.405], [1.948, 9.501, 8.894], [6.724, 6.075, 7.46], [6.405, 6.342, 9.086], [0.174, 4.649, 9.796], [3.487, 3.53, 10.092], [0.289, 4.5, 11.428], [9.876, 7.841, 5.521], [8.093, 5.905, 5.359], [4.903, 6.811, 12.068], [2.8, 4.302, 5.287], [1.184, 4.244, 7.361], [7.933, 4.556, 10.718], [5.535, 8.367, 14.414], [1.287, 6.712, 8.754], [2.023, 1.54, 9.617], [6.564, 5.175, 13.9], [4.598, 3.946, 8.999], [5.333, 5.237, 9.557], [3.598, 0.368, 7.572], [8.024, 10.09, 8.316], [1.752, 8.038, 9.589], [3.928, 6.262, 15.326], [4.524, 2.376, 5.883], [1.084, 0.961, 5.651], [5.212, 10.276, 5.567], [9.383, 9.387, 5.763], [7.925, 10.378, 11.198], [9.183, 4.373, 11.732], [1.286, 10.184, 12.801], [1.238, 4.073, 5.749], [2.177, 0.593, 8.361], [4.113, 4.438, 7.54], [4.417, 3.918, 13.003], [6.049, 7.687, 5.552], [3.147, 7.488, 10.18], [2.629, 0.649, 5.171], [8.056, 9.522, 9.82], [6.063, 3.9, 13.018], [6.734, 9.429, 7.553], [9.28, 9.691, 7.368], [1.032, 0.646, 7.239], [6.612, 4.094, 11.529], [1.24, 3.179, 11.536], [0.714, 8.388, 10.835], [10.432, 10.447, 5.07], [4.257, 4.004, 5.983], [7.164, 1.288, 10.815], [7.007, 9.686, 12.375], [0.131, 9.185, 12.102], [9.455, 10.295, 11.768], [0.467, 5.274, 8.381], [3.888, 4.937, 16.218], [4.323, 9.352, 11.513], [2.382, 10.159, 19.538], [6.55, 6.152, 5.866], [5.481, 9.9, 23.118], [7.946, 8.481, 21.776], [2.931, 10.024, 23.231], [10.186, 10.084, 18.654], [1.124, 10.015, 15.645], [0.289, 1.177, 21.285], [3.84, 4.982, 19.364], [10.454, 10.052, 23.274], [9.782, 1.477, 22.922], [3.486, 0.673, 17.505], [0.168, 8.376, 21.172], [2.818, 5.08, 17.474], [9.55, 4.815, 22.789], [7.671, 2.964, 19.428], [10.094, 8.166, 13.245], [7.361, 6.63, 15.798], [0.679, 1.733, 17.544], [0.194, 4.971, 21.131], [3.042, 6.682, 23.159], [7.971, 4.629, 21.605], [6.613, 3.286, 17.718], [0.546, 3.14, 23.068], [8.415, 6.507, 23.249], [6.702, 10.086, 21.548], [8.21, 1.746, 17.244], [6.649, 2.541, 13.685], [5.278, 5.165, 21.049], [6.364, 6.846, 17.491], [5.51, 1.425, 21.313], [4.043, 8.609, 19.088], [4.186, 8.364, 22.67], [1.876, 3.136, 21.542], [4.938, 10.44, 16.166], [2.698, 8.391, 21.256], [1.587, 10.087, 21.625], [2.218, 6.482, 19.491], [4.238, 1.177, 22.922], [9.075, 1.332, 18.943], [2.34, 8.389, 17.325], [9.608, 8.156, 22.826], [0.355, 6.567, 23.13], [5.367, 8.275, 20.975], [2.776, 4.929, 21.315], [4.787, 6.698, 18.881], [5.763, 1.868, 23.93], [8.922, 4.707, 19.549], [7.987, 10.383, 19.88], [8.633, 3.087, 23.63], [6.912, 6.456, 21.732], [1.181, 6.543, 17.64], [8.021, 0.997, 22.201], [0.033, 4.864, 18.069], [4.305, 5.064, 22.824], [8.968, 8.498, 19.476], [9.216, 5.423, 14.392], [2.42, 3.156, 19.505], [10.1, 2.938, 19.679], [3.462, 3.141, 22.993], [5.09, 10.261, 19.524], [8.479, 6.611, 20.29], [6.948, 10.32, 15.182], [5.534, 6.893, 23.106], [2.716, 1.273, 21.401], [1.669, 6.591, 21.561], [7.746, 1.811, 15.205], [4.882, 3.102, 18.941], [5.994, 4.42, 23.61], [5.044, 8.717, 17.273], [3.945, 1.345, 19.437], [10.202, 7.507, 18.311], [1.418, 10.389, 17.665], [6.823, 2.934, 22.691], [3.774, 10.427, 14.574], [0.081, 6.458, 13.837], [7.306, 8.797, 14.057], [3.209, 9.832, 12.849], [4.342, 7.046, 13.745], [7.457, 8.174, 18.319], [7.681, 3.857, 15.882], [0.666, 0.773, 14.297], [5.82, 1.741, 16.442], [1.748, 2.237, 14.244], [3.256, 1.57, 12.029], [5.304, 4.855, 17.021], [2.802, 8.139, 13.734], [1.988, 8.371, 15.366], [3.428, 3.601, 15.513], [3.629, 2.368, 14.003], [0.931, 3.297, 18.381], [0.957, 6.832, 15.522], [9.437, 1.216, 14.477], [7.425, 5.21, 18.279], [8.008, 3.479, 9.513]]}, "structure_after_r2SCAN": {"cell_angstrom": [10.5, 10.5, 29.0], "elements": "Si Si O O Si O Si O Si Si O O O O O O Si O O Si O O Si O O O O O Si O O O O Si O O Si Si O O Si O Si Si O O Si Si O O O O O O Si O O O O O O O Si O O Si O Si Si O O Si O O O O O O Hf O Hf O O O Hf O O O O O O O Hf O O Hf O O O Hf O Hf Hf Hf Hf O Hf O Hf Hf O Hf O O O O O Hf O O Hf Hf O O Hf Hf O O O O O O O O O Hf Hf O O O Hf O Hf Hf O Ga Te Ga Ga O O Ga O O O O O Ga O Te Ga O O O O", "tags": "010100001110000111011110010011111110011000011100010101100011100111101110222111122111211111221222111121221221211221212112212121111211122211211112111111111111111111111", "positions_angstrom": [[4.026, 0.804, 6.039], [7.851, 5.482, 14.839], [7.85, 9.579, 5.193], [7.768, 6.052, 9.965], [6.425, 9.243, 5.951], [7.815, 1.216, 8.407], [9.622, 6.257, 5.868], [5.628, 2.714, 8.686], [4.607, 7.996, 10.745], [2.547, 2.495, 10.823], [0.907, 5.7, 12.323], [0.784, 2.546, 5.348], [5.471, 4.987, 5.399], [0.204, 5.222, 5.168], [9.85, 6.064, 7.487], [5.745, 7.771, 9.562], [7.069, 2.236, 9.37], [1.956, 9.509, 8.876], [6.724, 6.075, 7.46], [6.418, 6.369, 9.059], [0.176, 4.633, 9.782], [3.495, 3.566, 10.069], [0.311, 4.529, 11.408], [9.876, 7.841, 5.521], [8.093, 5.905, 5.359], [5.047, 7.016, 11.972], [2.8, 4.302, 5.287], [1.184, 4.244, 7.361], [7.98, 4.586, 10.647], [5.668, 8.577, 14.357], [1.303, 6.701, 8.765], [2.027, 1.547, 9.616], [6.668, 5.359, 13.711], [4.624, 3.971, 8.989], [5.345, 5.271, 9.546], [3.598, 0.368, 7.572], [8.024, 10.09, 8.316], [1.767, 8.047, 9.564], [4.0, 6.547, 15.164], [4.524, 2.376, 5.883], [1.084, 0.961, 5.651], [5.212, 10.276, 5.567], [9.383, 9.387, 5.763], [7.962, 10.481, 11.148], [9.201, 4.389, 11.704], [1.337, 10.387, 12.606], [1.238, 4.073, 5.749], [2.177, 0.593, 8.361], [4.113, 4.438, 7.54], [4.442, 4.09, 12.922], [6.049, 7.687, 5.552], [3.174, 7.544, 10.168], [2.629, 0.649, 5.171], [8.044, 9.543, 9.827], [6.094, 4.057, 12.919], [6.734, 9.429, 7.553], [9.28, 9.691, 7.368], [1.032, 0.646, 7.239], [6.641, 4.116, 11.426], [1.271, 3.209, 11.527], [0.709, 8.436, 10.777], [10.432, 10.447, 5.07], [4.257, 4.004, 5.983], [7.197, 1.382, 10.801], [7.067, 9.82, 12.356], [0.184, 9.34, 11.987], [9.506, 10.447, 11.664], [0.467, 5.274, 8.381], [3.916, 5.229, 16.046], [4.402, 9.524, 11.299], [2.375, 10.53, 19.304], [6.55, 6.152, 5.866], [5.508, 10.278, 22.861], [7.974, 8.859, 21.519], [2.958, 10.402, 22.974], [10.239, 10.456, 18.446], [1.128, 10.282, 15.424], [0.281, 1.534, 21.011], [3.905, 5.295, 19.132], [10.481, 10.429, 23.018], [9.81, 1.855, 22.665], [3.524, 0.987, 17.282], [0.203, 8.75, 20.924], [2.837, 5.397, 17.286], [9.577, 5.192, 22.532], [7.751, 3.298, 19.263], [10.166, 8.366, 13.172], [7.422, 6.843, 15.615], [0.769, 2.092, 17.321], [0.227, 5.366, 20.886], [3.069, 7.059, 22.902], [7.998, 5.007, 21.348], [6.674, 3.585, 17.561], [0.573, 3.518, 22.811], [8.442, 6.884, 22.992], [6.729, 10.463, 21.292], [8.317, 2.056, 17.098], [6.626, 2.711, 13.638], [5.321, 5.5, 20.81], [6.386, 7.174, 17.262], [5.537, 1.803, 21.056], [4.011, 8.902, 18.852], [4.213, 8.741, 22.413], [1.903, 3.514, 21.286], [5.012, 10.722, 15.996], [2.726, 8.768, 20.999], [1.614, 10.465, 21.368], [2.286, 6.905, 19.251], [4.265, 1.555, 22.665], [9.178, 1.694, 18.798], [2.435, 8.746, 17.117], [9.635, 8.534, 22.57], [0.382, 6.944, 22.874], [5.409, 8.583, 20.74], [2.803, 5.306, 21.058], [4.823, 7.019, 18.653], [5.79, 2.245, 23.673], [8.978, 5.082, 19.318], [8.014, 10.732, 19.637], [8.66, 3.464, 23.374], [6.939, 6.833, 21.475], [1.232, 6.915, 17.409], [8.048, 1.374, 21.944], [0.07, 5.252, 17.832], [4.332, 5.442, 22.567], [9.009, 8.87, 19.214], [9.325, 5.638, 14.294], [2.456, 3.521, 19.265], [10.202, 3.345, 19.457], [3.489, 3.519, 22.736], [5.066, 10.568, 19.356], [8.558, 6.991, 20.061], [7.034, 10.573, 15.093], [5.561, 7.271, 22.849], [2.743, 1.65, 21.144], [1.696, 6.969, 21.304], [7.836, 2.049, 15.091], [4.927, 3.428, 18.762], [6.021, 4.798, 23.353], [5.107, 9.038, 17.115], [3.96, 1.67, 19.194], [10.273, 7.92, 18.039], [1.45, 10.738, 17.416], [6.85, 3.312, 22.434], [3.825, 10.6, 14.435], [0.183, 6.661, 13.7], [7.432, 9.02, 14.034], [3.308, 10.138, 12.614], [4.436, 7.348, 13.6], [7.541, 8.486, 18.024], [7.74, 4.108, 15.741], [0.706, 1.016, 14.046], [5.898, 2.014, 16.354], [1.805, 2.468, 14.113], [3.338, 1.625, 11.985], [5.325, 5.128, 16.855], [2.893, 8.406, 13.5], [2.102, 8.708, 15.125], [3.408, 3.882, 15.389], [3.679, 2.595, 13.975], [0.986, 3.687, 18.105], [1.091, 7.137, 15.324], [9.486, 1.473, 14.271], [7.431, 5.549, 18.115], [8.047, 3.518, 9.433]]}, "run_times": ["melt and quench of 2 cells with the learned potential PET-MAD, 64 runs (165 atoms): 2,039 to 6,008 s each on 4 vCPUs (AMD EPYC, Intel Xeon).", "r²SCAN relaxation, 128 runs (165 atoms): 120 to 684 s each on 16 vCPUs (AMD EPYC, Intel Xeon).", "HSE06 single point, 4 runs (165 atoms): 611 to 783 s each on 16 vCPUs (AMD EPYC)."]}